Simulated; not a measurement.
{"step": "Al(CH3)3Cl* → Al(CH3)2Cl* + CH3*", "face": "D0₂₃-ZrAl₃(110)", "about": "Part of a network of reactions for the thermal atomic layer deposition of ZrAl3 on itself. The slab was cut from the crystal at rev-vdW-DF2's lattice (a = 4.007, c = 17.296 Å), and is 8.6 Å thick, with its lowest 57% of atoms held and Al outermost. In rev-vdW-DF2 it had the lowest surface energy of 26 endings of 5 low-index faces that aren't polar, each in its smallest cell, at chemical potentials midway between those of the film's equilibria with its two neighbouring solids. In rev-vdW-DF2's tests of this slab with Cl, CO and an adatom, a finer k-mesh than the energies' moved an energy of adsorption by up to 0.03 eV (1.9%), a wider cell (where the site was the same) by 0.01 eV (0.7%), and more held layers by 0.05 eV (3.6%), where the percentages are of those energies' mean size. The film is taken to be this form of the crystal, though it may grow in another, or be amorphous.", "method": "Plane-wave PAW DFT in our DFT code. rev-vdW-DF2 made the structures and vibrations, from starts that learned potentials proposed, and r²SCAN+rVV10, optB88-vdW and RPBE are single points on those structures. optB88-vdW is close kin to rev-vdW-DF2, so their agreement shows little, and RPBE has no dispersion, so it binds large fragments too weakly. A star marks what is adsorbed. Each fragment is alone in its cell on a clean face, where a film that grows is crowded and rough. Energies are electronic, with no zero-point energy unless they say so. The slab is Al66Zr18, with its lowest 48 atoms held, in a cell of 1.47 nm² by 27.5 Å, with a dipole correction. Its k-mesh is 2×2 shifted for structures and 3×3 shifted for energies, which are extrapolated from a Gaussian smearing of 0.2 eV. Each energy had a search for lower electronic states. rev-vdW-DF2's also tested for a magnet, and the other methods have spin only where it found one. Wavenumbers are with the slab held still, so by the reduced mass the stretch of a bond to one of its atoms is too low, by up to about half where that atom is much the lighter. Reactants and products are each at their lowest found, and apart, from runs that aren't among those timed here. For a metal complex that any cycle doses, a whole silane, H2, O2, O3 and N2O, that is only among the forms in which it lands from the gas. Atoms count as bonded within 1.22 times the sum of their covalent radii plus 0.1 Å, and hollows of different stacking aren't told apart.", "search": "The learned potential PET-MAD began 18 scans and 40 guesses with the bonds half made, and refined the lowest, which it also tried at 24 other places. Another learned potential climbed from 32 copies of the lowest tops. DFT tried 2 of the lowest paths, and a lower one may exist. Moves between sites and conformers are taken to be faster than the step. One calculator jumped between all these structures, which is the likely cause of any warning on its trajectory's energy.", "known_errors": ["Against 15 barriers of small molecules on Ru, Rh, Ir and NiAl, derived from measurements (three are those of functionals that match molecular beams, one of them RPBE), the mean absolute error was 0.41 eV (46% of the mean size) in rev-vdW-DF2, 0.50 (55%) in r²SCAN+rVV10, 0.35 (39%) in optB88-vdW and 0.16 (18%) in RPBE. On average rev-vdW-DF2 put the 7 from the gas 0.56 eV (77%) too low, the 5 splittings on the surface 0.29 eV (31%) too low and the 3 recombinations 0.28 eV (22%) too high. In rev-vdW-DF2, 29 differences between them of over 0.2 eV (0.87 on average) were 58% off, and 86% had the right sign. So rev-vdW-DF2 missed our pass mark (0.2 eV and 25%, with differences under 50% off and 85% right in sign). RPBE met it. Trends between faces are barely tested. No measured case had a halogen, a precursor or a large ligand, or was on Mo or a silicide.", "In all 26 whole reactions that were checked against tabulated enthalpies (of metal halides, carbonyls and RuO₄), all four methods put the way from the gaseous precursor to the film too far uphill, by a mean 1.6 to 1.9 eV a molecule (47% to 57% of the mean size). Their spread doesn't show this error, and how it's shared among the steps is unknown.", "A random 162 steps were searched again on PET-MAD alone, about three times as hard and from another seed. In rev-vdW-DF2 its top was over 0.1 eV lower (about 14% of a typical barrier) in 24, and that much higher in 11. Only 10 of the lower ones were converged saddles that lead to the products, and those were at most 0.5 eV lower.", "As a test of the program alone, VASP made r²SCAN+rVV10 single points on the same structures for 1099 steps of smaller fragments without spin. Its barriers differed from our DFT code's by a mean 0.004 eV (0.6% of their mean size), and by at most 0.03."], "outcome": "The top is a saddle that was converged on DFT's forces, with a negative curvature along its mode. DFT relaxations from its two sides gave the structures before and after it. Those could stop at 0.05 eV/Å, so either may be a shelf and no true minimum.", "top_above_the_reactants_eV": {"rev-vdW-DF2": 0.35, "r²SCAN+rVV10": 0.43, "optB88-vdW": 0.34, "RPBE": 0.43, "range": "0.09 eV, 23% of their mean size (0.09 eV without RPBE)"}, "reaction_energy_eV": {"rev-vdW-DF2": -0.69, "r²SCAN+rVV10": -0.75, "optB88-vdW": -0.58, "RPBE": -0.46, "range": "0.29 eV, 47% of their mean size (0.17 eV without RPBE)", "signs": "agree"}, "rates": {"about": "By transition-state theory, at kT/h over the highest in free energy of the top and the two sides, with no tunnelling, diffusion or count of equivalent paths. Where two fragments meet, a constant is per site, and is to be multiplied by both coverages. The adsorbate's atoms vibrate harmonically on a rigid slab, with imaginary modes and those under 50 cm⁻¹ raised to that, which understates the entropy of what is loosely bound.", "°C": [200, 300, 400], "forward": {"rev-vdW-DF2_zero_point_change_to_the_top_eV": -0.01, "rev-vdW-DF2_prefactor_over_the_top_at_300_°C_per_s": "4.8e+12", "log10_rate_constant_per_s": {"rev-vdW-DF2": [9.0, 9.7, 10.1], "r²SCAN+rVV10": [8.1, 8.9, 9.5], "optB88-vdW": [9.1, 9.7, 10.2], "RPBE": [8.2, 9.0, 9.6], "range": [1.0, 0.8, 0.7], "range_without_RPBE": [1.0, 0.8, 0.7]}}, "backward": {"rev-vdW-DF2_zero_point_change_to_the_top_eV": 0.0, "rev-vdW-DF2_prefactor_over_the_top_at_300_°C_per_s": "1.3e+13", "log10_rate_constant_per_s": {"rev-vdW-DF2": [2.0, 3.9, 5.3], "r²SCAN+rVV10": [0.5, 2.7, 4.2], "optB88-vdW": [3.3, 5.0, 6.2], "RPBE": [3.6, 5.3, 6.4], "range": [3.1, 2.6, 2.2], "range_without_RPBE": [2.8, 2.3, 2.0]}}}, "in_rev-vdW-DF2": {"apart": {"Al(CH3)3Cl*": "C to 1 Al; Cl to 1 Al", "Al(CH3)2Cl*": "Al to 3 Al and 1 Zr; C to 1 Al; Cl to 1 Al", "CH3*": "C to 1 Al"}, "along_the_path": {"before": {"eV_against_the_top_on_the_structures_mesh": -0.11, "parting_Al1–C2_Å": 2.41, "bonded": "C to 1 Al; Cl to 1 Al"}, "top": {"eV_against_the_top_on_the_structures_mesh": 0.0, "parting_Al1–C2_Å": 3.11, "bonded": "C to 1 Al; Cl to 1 Al"}, "after": {"eV_against_the_top_on_the_structures_mesh": -0.71, "parting_Al1–C2_Å": 3.27, "bonded": "Al to 2 Al and 1 Zr; C to 1 Al; Cl to 1 Al"}}, "at_the_top": {"bonds_to_the_slab_Å": {"C2–Al(s)": [2.02], "Cl14–Al(s)": [2.53]}, "own_bonds_Å": {"Al1–C6": 1.95, "Al1–C10": 1.95, "Al1–Cl14": 2.25}, "bader_charge_e": -0.87, "bader_charges_e": {"Al1": 2.22, "C2": -0.64, "C6": -0.74, "C10": -0.73, "Cl14": -0.89}, "work_function_eV": {"clean": 4.21, "with_it": 3.92}, "largest_move_of_a_slab_atom_Å": 0.3, "wavenumbers_cm-1": "63i 32 36 52 59 79 96 110 133 135 145 155 164 184 341 454 550 586 612 644 677 684 710 716 1084 1180 1186 1358 1384 1389 1391 1395 1404 2797 2913 2931 2962 2981 3003 3011 3019 3022", "structure_Å": "Al1 0.00 0.00 3.32; C2 0.18 -2.79 1.96; H3 -0.37 -1.82 1.96; H4 -0.41 -3.49 2.58; H5 1.17 -2.66 2.42; C6 1.94 0.06 3.29; H7 2.33 0.18 2.27; H8 2.40 -0.84 3.72; H9 2.29 0.93 3.86; C10 -1.34 -0.81 4.47; H11 -1.61 -0.13 5.29; H12 -2.27 -1.02 3.91; H13 -0.99 -1.76 4.91; Cl14 -0.80 1.97 2.59; Al(s) 0.29 -3.20 -0.01; Al(s) -0.82 1.84 0.06"}}, "run_times": ["a search for a fragment's poses with the learned potential PET-MAD (98 atoms): 819 s on 16 vCPUs (Intel Xeon).", "a search for a step's saddles with the learned potential PET-MAD (98 atoms): 2,013 s on 16 vCPUs (Intel Xeon).", "rev-vdW-DF2 search for a saddle and its ends in our DFT code, with the learned potential PET-MAD choosing the steps, 2 runs (98 atoms): 167 to 1,234 s each on 16 vCPUs (AMD EPYC, Intel Xeon).", "rev-vdW-DF2 relaxation of a slab in our DFT code (84 atoms): 34 s on 16 vCPUs (Intel Xeon).", "rev-vdW-DF2 single point on a slab in our DFT code, with a search for lower electronic states, 3 runs (84 to 98 atoms): 20 to 343 s each on 16 vCPUs (AMD EPYC).", "r²SCAN+rVV10 single point on a slab in our DFT code, with a search for lower electronic states, 2 runs (84 to 98 atoms): 112 to 196 s each on 16 vCPUs (AMD EPYC, Intel Xeon).", "optB88-vdW single point on a slab in our DFT code, with a search for lower electronic states, 2 runs (84 to 98 atoms): 71 s each on 16 vCPUs (AMD EPYC, Intel Xeon).", "RPBE single point on a slab in our DFT code, with a search for lower electronic states, 2 runs (84 to 98 atoms): 30 to 50 s each on 16 vCPUs (AMD EPYC, Intel Xeon).", "searches for saddles and their ends with a learned potential, and not DFT (98 atoms): 28 s on one shared H100.", "rev-vdW-DF2 force constants of an adsorbate by finite differences in our DFT code, 3 runs (98 atoms): 378 to 1,394 s each on 16 vCPUs (AMD EPYC, Intel Xeon)."]}